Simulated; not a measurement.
{"formula": "ScMgNi10", "space_group": "Pmmm", "property": "electric field gradients and quadrupole couplings", "method": {"name": "r²SCAN", "program": "our DFT code", "known_error": "In our tests on 74 crystals, none a known magnet or with a U, 83 quadrupole couplings lay typically 10% from the measured ones, but small ones can be far off, and in four salts with nearly degenerate d orbitals Fe's Mössbauer splittings were mostly 1.6 to 3 times too large."}, "notes": ["The gradients are for atoms at rest. Vzz is the tensor's principal value of largest size. A coupling is the size of eQVzz/h, for the isotope's tabulated quadrupole moment Q (Stone, IAEA, INDC(NDS)-0833, 2021). A site's number counts its element's sites in the structure's order.", "The gradient at Ni2, Ni3, Ni4 and Ni5 is less sure than the known error says. In our repeats of gradients over 0.3 × 10²¹ V/m² that passed our other checks, our DFT code's and VASP's sizes differed by over a quarter at 17 of 48 sites of Ni and 12 of 44 of Ir, against 4% of all others.", "The gradients are those of the magnetic state, whose order, uneven filling of the orbitals or slight distortion can give a site a gradient or an asymmetry that the structure's symmetry forbids. Where it makes a site's atoms differ, the largest is given. An NQR line leaves out the hyperfine field of that order, which would split it.", "The remaining notes are on the crystal's structure and ground state.", "r²SCAN can give a metal moments that are too large, or that the real one lacks, and can choose the wrong order."], "caution": "Some of these results are doubtful; see the notes after them.", "structure": {"cell": {"a": 3.924, "b": 4.695, "c": 8.115}, "sites": [["Sc", "1a", 0, 0, 0], ["Mg", "1g", 0, 0.5, 0.5], ["Ni", "1d", 0.5, 0, 0.5], ["Ni", "1f", 0.5, 0.5, 0], ["Ni", "2q", 0, 0, 0.3341], ["Ni", "2r", 0, 0.5, 0.1679], ["Ni", "4v", 0.5, 0.2493, 0.2491]], "relaxed_in": "r²SCAN", "starting_structure": "a calculated one from the Alexandria database"}, "values": {"sites": {"Sc": {"Vzz_1e21_V_per_m2": 3.76, "asymmetry": 0.04, "Vzz_axis": "along a", "isotope": "45Sc", "quadrupole_coupling_size_MHz": 20.0, "highest_NQR_line_MHz": 4.29}, "Mg": {"Vzz_1e21_V_per_m2": 1.7, "asymmetry": 0.0, "isotope": "25Mg", "quadrupole_coupling_size_MHz": 8.19, "highest_NQR_line_MHz": 2.46}, "Ni1": {"Vzz_1e21_V_per_m2": null}, "Ni2": {"Vzz_1e21_V_per_m2": -0.76, "asymmetry": 0.87, "isotope": "61Ni", "quadrupole_coupling_size_MHz": 2.99, "highest_NQR_line_MHz": 1.67}, "Ni3": {"Vzz_1e21_V_per_m2": 1.13, "asymmetry": 0.28, "isotope": "61Ni", "quadrupole_coupling_size_MHz": 4.44, "highest_NQR_line_MHz": 2.25}, "Ni4": {"Vzz_1e21_V_per_m2": 1.42, "asymmetry": 0.09, "isotope": "61Ni", "quadrupole_coupling_size_MHz": 5.55, "highest_NQR_line_MHz": 2.78}, "Ni5": {"Vzz_1e21_V_per_m2": -0.44, "asymmetry": 0.68, "isotope": "61Ni", "quadrupole_coupling_size_MHz": 1.71, "highest_NQR_line_MHz": 0.92}}}, "ground_state": {"method": "r²SCAN", "program": "our DFT code", "energy_above_hull_meV_per_atom": 72, "magnetic_order": "ferromagnetic"}, "notes_on_the_results": {"notes": ["In 10²¹ V/m², Vzz comes out as +0.26 (asymmetry 0.34) at Ni1. That isn't given as a value, since it changes much with the k-points.", "At Mg, Ni2, Ni3, Ni4 and Ni5, a coarser mesh of k-points may change the gradient by up to a quarter, or by 0.04 × 10²¹ V/m² where it is small.", "Where the asymmetry is near 1, Vzz's sign and axis say little."]}, "run_times": {"this_property": ["Our DFT code, r²SCAN single point with electric field gradients, 2 runs (12 atoms, spin-polarised): 44 s (600 k-points) and 1.8 min (1,200 k-points) on 16 vCPUs."]}}